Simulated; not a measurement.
{"material": "amorphous B₅₈Si₃₆C₆ at 2.074 g/cm³", "nominal_atomic_percent": {"B": 58.0, "C": 6.0, "Si": 36.0}, "how_its_cells_were_made": "Learned potentials (NEPs) cooled 6 melts of about 100 atoms (starting temperature 2200 to 2500 K) at 5.2 to 22 K/ps, at the stated density. Of several coolings of each, the amorphous one of lowest energy was annealed by the learned potential PET-MAD. The amorphous ones were 6 from NEP89. VASP, in r²SCAN+rVV10 without spin, then relaxed each glass's atoms at 0 K. Springs hindered gas molecules from forming while it was hot. The density is an input. So fast a quench leaves far more dangling bonds than a real film has, and the composition may really crystallise or unmix.", "cells": 6, "density": {"method": "It's an input.", "g_per_cm3": 2.07}, "pressure": {"method": "The static pressure at that density, in r²SCAN+rVV10 by our DFT code.", "known_error": "It was within 1.5 GPa of VASP's in 19 films. It depends on the quench, and isn't a prediction of a deposited film's stress.", "gpa": -6.1}, "thermal_conductivity": {"method": "Calculated by the harmonic theory of Allen and Feldman, in r²SCAN+rVV10 without spin, by our plane-wave PAW DFT code. That relaxed each cell's atoms again at its volume, to 0.003 eV/Å, and found its force constants by perturbation theory, at 500 eV and the k-point (¼, ¼, ¼). They were interpolated to 4×4×4 wavevectors, with the long-ranged forces of the Born charges. Those forces are left out in cells 2, 3, 4, 5 and 6, where the filled and empty levels at that k-point, which may be a defect's, lie within 0.5 eV, and the levels there are smeared by 0.05 eV. A mode's diffusivity sums its couplings to the others by the heat flux, and we gave that sum's delta function a Gaussian's standard deviation of 1.4 to 1.6 meV, which is four spacings of the lower half of the modes. The modes have Bose–Einstein statistics, and the structure is frozen at every temperature. Anharmonicity, the long free paths of sound waves, any electrons' heat and a film's interfaces are left out.", "known_error": "It failed its check, and can read far too low. For 17 films of silicon nitride, silicon and carbon at room temperature, it gave a median 0.7 of the measured value, and 0.4 to 1.0 for eight in ten. It told them apart no better than one constant does. Hydrogenated silicon came out at a third of the measured value, and a bulk diamond-like carbon at under a tenth. Three carbon films read 0.8 to 1.5 at room temperature, and 0.4 to 0.9 at 100 K.", "numerical_tests": "In tests on ten networks' cells, more k-points moved the value at 300 K by 1% or less, and the Born charges' forces by up to 3%. Twice the atoms raised silicon's by 11%. VASP's force constants, with our own sum, agreed within about 1% in one cell.", "cautions": ["Some of these results are doubtful; see the notes after them."], "at_300_k_w_per_m_k": 0.753, "its_standard_error_over_the_cells": 0.02, "by_cell_at_300_k_w_per_m_k": {"1": 0.751, "2": 0.756, "3": 0.753, "4": 0.776, "5": 0.795, "6": 0.686}, "thermal_diffusivity_at_300_k_mm2_per_s": 0.39, "by_temperature_w_per_m_k": {"100 K": 0.368, "150 K": 0.53, "200 K": 0.636, "250 K": 0.706, "300 K": 0.753, "400 K": 0.809, "500 K": 0.84, "600 K": 0.858}, "notes_on_the_results": {"cautions": ["In every cell, halving or doubling the Gaussian changes the value at 100 K by 13 to 17%."]}}, "minimum_thermal_conductivity": {"method": "Cahill and Pohl's formula, for comparison, with the speeds of sound from Voigt's averages of VASP's r²SCAN+rVV10 elastic constants. For those a learned potential proposed how the ions follow a strain.", "known_error": "For 17 films, the value at 300 K was a median 0.75 of the measured one, and 0.55 to 1.5 for eight in ten. It told them apart no better than one constant does.", "longitudinal_and_transverse_speeds_km_per_s": [8.74, 5.36], "at_300_k_w_per_m_k": 1.4, "at_high_temperature_w_per_m_k": 1.9}, "thermodynamics": {"method": "Our harmonic sums over the same r²SCAN+rVV10 modes of our DFT code, at constant volume.", "known_error": "They weren't checked against measurements. They leave out anharmonicity, expansion, the glass transition and the configurational entropy.", "heat_capacity_j_per_g_k": {"100 K": 0.262, "150 K": 0.473, "200 K": 0.658, "250 K": 0.81, "300 K": 0.931, "400 K": 1.1, "500 K": 1.2, "600 K": 1.27}, "vibrational_entropy_at_300_k_j_per_k_and_mole_of_atoms": 13.0, "zero_point_energy_mev_per_atom": 92.6}, "vibrations": {"method": "Our sums over the same harmonic r²SCAN+rVV10 modes and Allen–Feldman diffusivities of our DFT code, with the cells pooled. A participation ratio is 1 where all atoms share a mode's energy equally.", "known_error": "They weren't checked against measurements. In four cells of various glasses, VASP's wavenumbers agreed within about 5 cm⁻¹ (root mean square). So small a cell describes the lowest band poorly, and overstates a localised mode's participation ratio.", "columns": ["per cent of the modes", "their mean diffusivity in mm²/s", "per cent of the conductivity at 300 K", "their mean participation ratio at Γ", "per cent of the infrared intensity at Γ, by the Born charges of cell 1"], "by_wavenumber_per_cm": {"0 to 100": [1.7, 1.907, 13.2, 0.15, 1.5], "100 to 200": [11.0, 0.699, 29.4, 0.3, 2.6], "200 to 300": [14.0, 0.498, 24.9, 0.35, 5.5], "300 to 400": [14.9, 0.361, 17.2, 0.39, 9.8], "400 to 500": [14.2, 0.222, 8.8, 0.34, 7.1], "500 to 600": [10.8, 0.133, 3.4, 0.29, 8.3], "600 to 700": [9.8, 0.095, 1.8, 0.23, 9.8], "700 to 800": [8.6, 0.071, 0.9, 0.18, 11.0], "800 to 900": [6.6, 0.042, 0.3, 0.12, 9.9], "900 to 1000": [4.7, 0.028, 0.1, 0.09, 14.0], "1000 to 1100": [2.4, 0.014, 0.0, 0.05, 9.3], "1100 to 1200": [1.1, 0.002, 0.0, 0.03, 4.2], "1200 to 1300": [0.2, 0.0, 0.0, 0.02, 2.8], "1300 to 1400": [0.1, 0.001, 0.0, 0.02, 4.2]}}, "notes_on_the_results": {"remarks": ["The cells that count have small voids, as 2% of their volume lies over 2.5 Å from any atom."]}, "run_times": ["r²SCAN+rVV10 relaxation, perturbation theory with a field and Allen–Feldman sums in our DFT code (100 atoms): 565 s on 16 vCPUs (AMD EPYC).", "r²SCAN+rVV10 relaxation, perturbation theory and Allen–Feldman sums in our DFT code, 5 runs (100 atoms): 387 to 494 s each on 16 vCPUs (AMD EPYC, Intel Xeon)."]}